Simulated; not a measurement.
{"formula": "Y3S2", "space_group": "R-3m", "property": "band gap", "method": {"name": "HSE06, without phonons or spin–orbit coupling", "program": "dft", "known_error": "In our tests HSE06 left no gap in two magnets that are measured to have one of about 1 eV or more."}, "notes": ["The calculation keeps the crystal's symmetry, so it could miss a gap that needs orbitals or charges to order, or atoms to pair.", "The remaining notes are on the crystal's structure and ground state.", "r²SCAN can give a metal moments that are too large, or that the real one lacks, and can choose the wrong order."], "caution": "Some of these results are doubtful; see the notes after them.", "structure": {"cell": {"a": 3.83, "c": 28.496}, "sites": [["Y", "3a", 0, 0, 0], ["Y", "6c", 0, 0, 0.2172], ["S", "6c", 0, 0, 0.3906]], "relaxed_in": "r²SCAN", "starting_structure": "a calculated one from the Alexandria database"}, "values": {"band_gap_eV": 0.0}, "ground_state": {"method": "r²SCAN", "program": "dft", "energy_above_hull_meV_per_atom": 0, "band_gap_eV": 0.0, "magnetic_order": "ferromagnetic"}, "notes_on_the_results": {"notes": ["Neither spin has a gap at the Fermi level in HSE06.", "The moments change markedly in HSE06: one on Y is 0.01 μB, against 0.18 μB in r²SCAN.", "HSE06's run for the gap ends with other moments than the ground state's: the net moment per formula unit goes from 1.13 to 0.07 μB."]}, "run_times": {"this_property": ["HSE06 single point with band energies (5 atoms, 121 k-points, bands at 9 k-points, spin-polarised): 2.9 min on 16 vCPUs (AMD EPYC)."]}}